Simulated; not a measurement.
{"formula": "SrAcB12", "space_group": "Fm-3m", "property": "Bader charges", "method": {"name": "r²SCAN, with Bader's analysis of the density", "program": "our DFT code", "known_error": "In our tests on over 100 crystals, our DFT code's and VASP's mean charges of an element differed by 0.01 e in the median, and by about 0.3 e at most, in perchlorates, where our DFT code's match a calculation with all the electrons."}, "notes": ["A Bader charge is not an oxidation state: in a salt it's usually smaller, and in an alloy it also counts how the atoms share the space.", "Our own script averages the atoms' charges, and gives any maximum of the density on a bond between two like atoms of a non-metal or metalloid to those atoms.", "Electrons between the atoms, as in an electride, count as an atom's unless the density has a maximum there.", "The values leave out spin–orbit coupling."], "structure": {"cell": {"a": 8.388}, "sites": [["Sr", "4a", 0, 0, 0], ["Ac", "4b", 0.5, 0.5, 0.5], ["B", "48g", 0.101, 0.25, 0.25]], "relaxed_in": "r²SCAN", "starting_structure": "a calculated one from the Alexandria database"}, "values": {"mean_charges_e": {"Sr": 1.5, "Ac": 1.95, "B": -0.29}, "mean_basin_volumes_Å3": {"Sr": 16.7, "Ac": 21.7, "B": 9.1}}, "ground_state": {"method": "r²SCAN", "program": "our DFT code", "energy_above_hull_meV_per_atom": 0, "magnetic_order": "none"}, "run_times": {"this_property": ["Our DFT code, r²SCAN single point with Bader charges (14 atoms, 9×9×9 k-mesh): 8 s on 4 vCPUs (AMD EPYC)."]}}